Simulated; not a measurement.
{"formula": "Cs2KLiTe2", "space_group": "Ibam", "property": "electric field gradients and quadrupole couplings", "method": {"name": "r²SCAN+rVV10", "program": "dft", "known_error": "In our tests on 74 crystals, 83 quadrupole couplings of various elements lay typically 10% from the measured ones, and within 25% four times in five, though small ones can be far off."}, "notes": ["The gradients are for atoms at rest. Vzz is the tensor's principal value of largest size. A coupling is the size of eQVzz/h, for the isotope's tabulated quadrupole moment Q (Stone, IAEA, INDC(NDS)-0833, 2021).", "Spin–orbit coupling is left out, which can move the gradients at and beside Te. In our tests it moved some heavy elements' by next to nothing, and Bi's in Bi₂Se₃ by over half.", "The remaining notes are on the crystal's structure and ground state.", "The gap in r²SCAN+rVV10 is typically 20 to 30% too narrow, by our tests.", "With spin–orbit coupling a gap in r²SCAN+rVV10 is usually too narrow, so it needn't be nearer the real one than the gap without."], "caution": "Some of these results are doubtful; see the notes after them.", "structure": {"cell": {"a": 7.791, "b": 16.601, "c": 7.502}, "sites": [["Cs", "8j", 0.2491, 0.3294, 0], ["K", "4a", 0, 0, 0.25], ["Li", "4b", 0.5, 0, 0.25], ["Te", "8j", 0.2089, 0.5988, 0]], "relaxed_in": "r²SCAN+rVV10", "starting_structure": "a calculated one from the Alexandria database"}, "values": {"sites": {"Cs": {"Vzz_1e21_V_per_m2": 5.69, "asymmetry": 0.61, "isotope": "133Cs", "quadrupole_coupling_size_MHz": 0.472, "highest_NQR_line_MHz": 0.097}, "K": {"Vzz_1e21_V_per_m2": -2.15, "asymmetry": 0.45, "isotope": "39K", "quadrupole_coupling_size_MHz": 3.13, "highest_NQR_line_MHz": 1.62}, "Li": {"Vzz_1e21_V_per_m2": -0.033, "asymmetry": 0.19, "Vzz_axis": "along c", "isotope": "7Li", "quadrupole_coupling_size_MHz": 0.032, "highest_NQR_line_MHz": 0.016}, "Te": {"Vzz_1e21_V_per_m2": 5.82, "asymmetry": 0.82}}}, "ground_state": {"method": "r²SCAN+rVV10", "program": "dft", "energy_above_hull_meV_per_atom": 40, "magnetic_order": "none"}, "notes_on_the_results": {"notes": ["Where the asymmetry is near 1, Vzz's sign and axis say little."]}, "run_times": {"this_property": ["r²SCAN+rVV10 single point with electric field gradients (12 atoms, 75 k-points): 46 s on 4 vCPUs (Intel Xeon)."]}}